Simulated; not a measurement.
{"formula": "Cu2FeSnS4", "space_group": "I-42m", "property": "Raman spectrum", "method": {"name": "harmonic modes at Γ, from force constants by displacements in r²SCAN", "program": "The DFT code, with our own scripts for the modes and their symmetries", "known_error": "In our tests on 11 magnets with a gap, ten of them with a U, half of 62 measured Raman lines were met within 1.2%, and nine in ten within 3.8%."}, "notes": ["Only a few kinds of bond are examined in naming a mode's motion, so it may also stretch others.", "The magnetic order has less symmetry than the atoms, and the modes are averaged over its domains, so any splitting that it causes is left out.", "Scattering by magnons is left out.", "The values leave out spin–orbit coupling.", "The remaining notes are on the crystal's structure and ground state.", "r²SCAN can choose the wrong magnetic order, or give one to a crystal that really has none."], "caution": "The crystal's structure or ground state is in some doubt; see the notes after the results.", "structure": {"cell": {"a": 5.448, "c": 10.623}, "sites": [["Cu", "4d", 0, 0.5, 0.25], ["Fe", "2a", 0, 0, 0], ["Sn", "2b", 0, 0, 0.5], ["S", "8i", 0.2391, 0.2391, 0.1321]], "relaxed_in": "r²SCAN", "starting_structure": "a measured one from the Crystallography Open Database"}, "values": {"lines_allowed_by_symmetry": 14, "strongest_line_cm-1": null, "strongest_line_percent_of_area": null, "strongest_line_efficiency_1e-9_per_cm_per_sr": null, "total_efficiency_1e-9_per_cm_per_sr": null, "lines": [{"frequency_cm-1": 82, "symmetry": "E", "kinetic_energy_and_motion": "Cu 48%, Sn 26%, S 16%"}, {"frequency_cm-1": 83, "symmetry": "B1", "kinetic_energy_and_motion": "Cu 91%"}, {"frequency_cm-1": 97, "symmetry": "B2", "kinetic_energy_and_motion": "Sn 45%, Fe 35%, S 19%"}, {"frequency_cm-1": 103, "symmetry": "E", "kinetic_energy_and_motion": "Cu 62%"}, {"frequency_cm-1": 152, "symmetry": "B2", "kinetic_energy_and_motion": "Cu 68%; stretches Cu–S"}, {"frequency_cm-1": 167, "symmetry": "E", "kinetic_energy_and_motion": "Cu 36%, Fe 36%, Sn 19%"}, {"frequency_cm-1": 246, "symmetry": "E", "kinetic_energy_and_motion": "S 74%, Cu 21%; stretches Cu–S"}, {"frequency_cm-1": 277, "symmetry": "A1", "kinetic_energy_and_motion": "S 100%"}, {"frequency_cm-1": 289, "symmetry": "B1", "kinetic_energy_and_motion": "S 91%; stretches Cu–S"}, {"frequency_cm-1": 302, "symmetry": "B2", "kinetic_energy_and_motion": "S 57%, Fe 35%; stretches Fe–S"}, {"frequency_cm-1": 305, "symmetry": "E", "kinetic_energy_and_motion": "S 75%, Fe 23%; stretches Fe–S"}, {"frequency_cm-1": 312, "symmetry": "A1", "kinetic_energy_and_motion": "S 100%"}, {"frequency_cm-1": 325, "symmetry": "E", "kinetic_energy_and_motion": "S 82%, Sn 17%"}, {"frequency_cm-1": 335, "symmetry": "B2", "kinetic_energy_and_motion": "S 85%"}], "optical_modes_by_where_symmetry_allows_them": {"Raman": "2A1 + 2B1", "Raman and infrared": "4B2 + 6E", "neither Raman nor infrared": "A2"}}, "ground_state": {"method": "r²SCAN", "program": "dft", "energy_above_hull_meV_per_atom": 21, "magnetic_order": "antiferromagnetic"}, "notes_on_the_results": {"notes": ["The lines' areas aren't calculated. The DFT code gives a magnet's only in a GGA, and in PBEsol without a U this one has no gap, or almost none.", "A separate calculation of its harmonic spectrum, by frozen waves, found no imaginary mode at its own wavevectors.", "The remaining notes are on the crystal's structure and ground state.", "Without a U, the gap in r²SCAN of a compound with moments on an open d shell can be several times too narrow."]}, "run_times": {"this_property": ["r²SCAN finite-difference Γ-point phonons with their ground state (16 atoms, 128 k-points, spin-polarised): 29 min on 16 vCPUs (Intel Xeon).", "PBEsol single point (16 atoms, 36 k-points, spin-polarised): 13 s on 4 vCPUs (Intel Xeon).", "Together these used 7.8 vCPU-hours."]}}